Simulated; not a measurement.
{"material": "amorphous C₆₇H₃₃ at 2.654 g/cm³", "nominal_atomic_percent": {"C": 67.0, "H": 33.0}, "how_its_cells_were_made": "Learned potentials (NEPs) cooled 6 melts of about 129 atoms (starting temperature 4000 K) at 8.8 to 140 K/ps, at the stated density. Of several coolings of each, the amorphous one of lowest energy was annealed by the learned potential PET-MAD. The amorphous ones were 6 from NEP89. VASP, in r²SCAN+rVV10 without spin, then relaxed each glass's atoms at 0 K. Springs hindered gas molecules from forming while it was hot. The density is an input. So fast a quench leaves far more dangling bonds than a real film has, and the composition may really crystallise or unmix.", "cell": "Number 1 of 6. One cell's values scatter about the glass's.", "atoms_in_the_cell": {"C": 86, "H": 42}, "structure": {"method": "A learned potential's quench, last relaxed in r²SCAN+rVV10 by our DFT code.", "cubic_cell_side_angstrom": 8.762, "positions_angstrom": {"C": [[4.96, 2.6, 2.95], [8.12, 4.95, 0.52], [3.58, 3.44, 7.71], [6.95, 2.95, 7.74], [1.59, 6.73, 4.95], [8.38, 2.68, 8.26], [6.02, 3.62, 2.71], [5.93, 0.27, 2.84], [6.71, 4.38, 7.28], [1.3, 8.39, 2.15], [2.45, 0.15, 5.65], [1.6, 2.1, 4.57], [5.93, 2.35, 8.7], [3.44, 5.29, 1.99], [5.48, 1.37, 3.72], [2.04, 7.6, 6.12], [1.37, 5.92, 7.43], [2.71, 6.89, 0.47], [3.47, 0.37, 8.11], [2.18, 2.91, 7.05], [4.86, 5.83, 2.19], [8.34, 0.75, 3.33], [3.63, 1.41, 0.44], [2.91, 5.64, 6.96], [0.34, 7.32, 4.34], [6.17, 0.88, 8.63], [0.57, 5.7, 0.97], [7.31, 7.12, 2.78], [4.42, 0.69, 6.97], [1.95, 0.6, 4.32], [0.87, 5.69, 2.4], [6.29, 6.74, 3.85], [4.3, 0.79, 4.39], [5.34, 7.09, 1.32], [8.51, 0.52, 6.86], [0.34, 4.91, 7.1], [3.56, 5.11, 5.64], [2.36, 6.2, 2.65], [4.3, 7.36, 5.76], [2.65, 6.57, 4.01], [3.2, 5.44, 0.55], [5.9, 4.8, 1.83], [0.3, 1.71, 2.28], [5.66, 6.96, 6.19], [8.56, 6.37, 3.29], [8.38, 7.74, 6.78], [7.44, 7.06, 7.77], [7.52, 0.45, 0.3], [0.88, 4.2, 2.74], [7.79, 5.34, 7.8], [0.86, 3.57, 7.66], [3.99, 0.12, 5.65], [7.65, 7.68, 0.34], [3.25, 0.4, 3.57], [3.29, 7.06, 6.83], [5.82, 0.26, 7.33], [2.93, 4.0, 4.98], [7.23, 8.62, 2.91], [6.67, 4.21, 5.76], [8.58, 1.13, 8.23], [3.61, 8.37, 2.45], [6.92, 5.4, 1.22], [2.53, 7.53, 1.86], [4.36, 2.66, 0.0], [0.08, 3.14, 1.99], [1.48, 6.12, 0.1], [6.72, 7.12, 5.15], [4.94, 8.24, 2.18], [2.35, 2.95, 5.55], [3.6, 7.61, 8.23], [1.01, 7.36, 7.12], [0.17, 2.44, 4.96], [6.83, 6.88, 1.36], [8.01, 7.42, 5.39], [3.94, 6.34, 4.65], [3.39, 4.83, 8.12], [2.41, 1.9, 1.16], [5.07, 6.22, 3.64], [0.8, 8.61, 3.63], [8.4, 3.46, 0.77], [1.35, 1.07, 1.76], [6.54, 1.92, 4.6], [6.0, 7.53, 7.5], [7.86, 1.66, 4.38], [6.0, 2.98, 5.31], [5.0, 7.07, 8.56]], "H": [[6.96, 3.13, 2.53], [2.44, 0.46, 7.81], [8.67, 7.49, 0.56], [1.87, 3.87, 2.46], [0.79, 0.9, 8.66], [4.96, 6.01, 8.38], [4.14, 2.99, 3.52], [2.92, 4.05, 3.91], [4.53, 4.79, 5.98], [6.22, 5.02, 5.23], [0.04, 3.47, 4.67], [0.45, 7.97, 1.67], [1.8, 2.56, 3.62], [0.85, 4.18, 3.81], [5.57, 5.91, 6.37], [2.19, 0.89, 6.35], [1.32, 5.74, 5.3], [3.45, 4.28, 2.35], [1.23, 7.96, 8.0], [0.2, 4.87, 6.03], [1.93, 2.68, 0.59], [5.74, 4.68, 7.67], [2.82, 2.43, 2.01], [1.32, 3.91, 8.58], [2.06, 1.91, 7.41], [4.57, 2.21, 2.04], [7.75, 0.96, 6.27], [4.93, 3.03, 5.25], [8.14, 5.53, 3.84], [5.53, 0.41, 0.58], [4.23, 0.99, 1.2], [6.83, 2.35, 6.85], [4.23, 3.45, 6.84], [6.38, 0.59, 6.47], [0.07, 2.5, 6.03], [4.48, 1.75, 6.79], [6.26, 2.64, 0.93], [4.31, 3.33, 0.85], [0.64, 0.73, 6.32], [7.65, 0.84, 1.29], [7.68, 4.21, 5.39], [6.17, 4.12, 3.66]]}}, "density": {"method": "It's an input.", "g_per_cm3": 2.65}, "pressure": {"method": "The static pressure at that density, in r²SCAN+rVV10 by our DFT code.", "known_error": "It was within 1.5 GPa of VASP's in 19 films. It depends on the quench, and isn't a prediction of a deposited film's stress.", "caution": "Some of these results are doubtful; see the notes after them.", "gpa": 22.9, "notes_on_the_results": {"caution": ["At this density the quenched network is strongly compressed, so the values below aren't those of a film that is free of stress."]}}, "thermal_conductivity": {"method": "Calculated by the harmonic theory of Allen and Feldman, in r²SCAN+rVV10 without spin, by our plane-wave PAW DFT code. That relaxed the cell's atoms again at its volume, to 0.003 eV/Å, and found its force constants by perturbation theory, at 500 eV and the k-point (¼, ¼, ¼). They were interpolated to 4×4×4 wavevectors. The long-ranged forces of the Born charges are left out in this cell, where the filled and empty levels at that k-point, which may be a defect's, lie within 0.5 eV, and the levels there are smeared by 0.05 eV. A mode's diffusivity sums its couplings to the others by the heat flux, and we gave that sum's delta function a Gaussian's standard deviation of 2.9 meV, which is four spacings of the lower half of the modes. The modes have Bose–Einstein statistics, and the structure is frozen at every temperature. Anharmonicity, the long free paths of sound waves, any electrons' heat and a film's interfaces are left out.", "known_error": "It failed its check, and can read far too low. For 17 films of silicon nitride, silicon and carbon at room temperature, it gave a median 0.7 of the measured value, and 0.4 to 1.0 for eight in ten. It told them apart no better than one constant does. Hydrogenated silicon came out at a third of the measured value, and a bulk diamond-like carbon at under a tenth. Three carbon films read 0.8 to 1.5 at room temperature, and 0.4 to 0.9 at 100 K.", "cautions": ["Some of these results are doubtful; see the notes after them."], "at_300_k_w_per_m_k": 1.8, "along_x_y_and_z_at_300_k_w_per_m_k": [2.03, 1.58, 1.79], "by_temperature_w_per_m_k": {"100 K": 0.43, "150 K": 0.802, "200 K": 1.17, "250 K": 1.51, "300 K": 1.8, "400 K": 2.27, "500 K": 2.59, "600 K": 2.81}, "notes_on_the_results": {"cautions": ["In this cell, halving or doubling the Gaussian changes the value at 300 K by 14%.", "In this cell, halving or doubling the Gaussian changes the value at 100 K by 42%."]}}, "run_times": ["r²SCAN+rVV10 relaxation, perturbation theory and Allen–Feldman sums in our DFT code (128 atoms): 410 s on 16 vCPUs (AMD EPYC)."]}